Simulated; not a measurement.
{"formula": "USe2Br2", "space_group": "C2/m", "property": "refractive index and optical absorption", "method": {"name": "r²SCAN+rVV10 by independent particles, moved to HSE06's gap, without excitons, local fields, phonons or spin–orbit coupling", "program": "dft", "known_error": "We have no test on magnets, and in our tests on 54 other crystals with direct gaps over 1.2 eV, it missed the refractive index measured below the gap by 3% on average."}, "notes": ["Spin–orbit coupling, which is left out, splits a partly filled f shell, and may change the gap and this spectrum markedly.", "The onsets share the error of HSE06's gap. We have no test on such magnets, and in our tests on four magnetic dioxides of actinides HSE06 missed the measured gap by 0.3 eV on average.", "The remaining notes are on the crystal's structure and ground state.", "A partly filled 5f shell has several states in r²SCAN, and a calculation can end in one that is up to 0.1 eV per atom above the lowest, with another gap and another ranking of the magnetic orders.", "The ground state's moments on uranium are the spins alone, without the orbital moments that spin–orbit coupling brings. The real moments on uranium, and their order, may be quite different, or they may vanish.", "r²SCAN puts the filled 5f levels of uranium too high and the empty ones too low, so the real gap may be much wider than r²SCAN's, as it was by 1.5 to 2 eV in our tests of three dioxides.", "r²SCAN+rVV10 can choose the wrong magnetic order, or give one to a crystal that really has none."], "caution": "Some of these results are doubtful; see the notes after them.", "values": {"refractive_index_at_long_wavelengths": 2.26, "electronic_permittivity": 5.12, "refractive_index_at_589_nm": 2.43, "refractive_index_at_589_nm_by_polarisation": {"at 44° from c": 2.3, "along b": 2.48, "at 22° from a": 2.5}, "birefringence_at_long_wavelengths": 0.172, "birefringence_at_589_nm": 0.204, "abbe_number": null, "onset_of_direct_absorption_at_1_per_μm_eV": 2.34, "onset_above_band_gap_eV": 0.13, "onset_of_direct_absorption_at_10_per_μm_eV": 2.88, "direct_absorption_at_589_nm_per_μm": 0, "efficiency_of_an_ideal_solar_cell_0.5_μm_thick_by_direct_absorption_percent": 13.2}, "structure": {"cell": {"a": 7.074, "b": 13.21, "c": 7.099, "beta": 111.72}, "sites": [["U", "4g", 0, 0.1453, 0], ["Se", "4i", 0.1359, 0, 0.3333], ["Se", "4i", 0.3338, 0, 0.1334], ["Br", "8j", 0.2689, 0.295, 0.2516]], "relaxed_in": "r²SCAN+rVV10", "starting_structure": "a calculated one from the Alexandria database"}, "ground_state": {"method": "r²SCAN+rVV10", "program": "dft", "energy_above_hull_meV_per_atom": 0, "magnetic_order": "antiferromagnetic"}, "notes_on_the_results": {"notes": ["Every transition is moved up by 1.35 eV, which makes the least direct gap 2.31 eV, as in HSE06. The band gap in HSE06 is 2.21 eV, and without phonons nothing is absorbed between the two.", "The transition across r²SCAN+rVV10's least direct gap is forbidden or nearly so: its Kane energy 2|p|²/m is under 0.01 eV. No transition at that point up to 3.0 eV higher has a mean Kane energy of 1 eV.", "Some polarisation reaches 1 per μm at 2.31 eV, and at 2.87 eV all of them do, a spread of 0.56 eV. The first polarisation lies at 24° from a and the last at 33° from c, 11° apart. In between, the strongest absorption falls back to 1.5 per μm, at 2.59 eV.", "Up to 9 eV, the mean ε₂, smoothed by 0.1 eV, has peaks of 1.8 at 3.0 eV, 3.0 at 3.8 eV and 6.4 at 7.4 eV.", "The mean index rises by 0.1568 from 656 to 486 nm, for an Abbe number of 9.1, which doesn't count, since the crystal absorbs at or near those wavelengths.", "Sunlight (AM1.5G) offers 10.4 mA/cm² above the band gap of 2.21 eV, of which a film 500 nm thick on a mirror, with no reflection at its front, absorbs 7.6 by direct transitions. With only the radiative loss of a perfect absorber with that gap, a film's efficiency would be 13.2%. That is as uncertain as the absorption near the edge.", "The shift exceeds the gap that it corrects, so the strength of the absorption near the edge is uncertain. Where that absorption is strong, the index is uncertain too, even at long wavelengths. In a magnet one shift for all transitions is crude, and those within an ion's own shell, which colour many such crystals, are missing. Local fields would lower the index and the absorption most for light polarised perpendicular to its layers. In our tests on four layered semiconductors, that index less the one within the layers was 0.2 to 0.6 too high, so a large birefringence may be half the real one, and a small one many times too small or of the wrong sign. With uranium, spin–orbit coupling could lower the edge by anything from almost nothing to about 1.2 eV, and no value from this spectrum is corrected for that. If p, d or f levels of uranium form a band edge, spin–orbit coupling mixes them, which can brighten a weak or forbidden transition, though not one that parity forbids, and can shrink the spread between polarisations. r²SCAN+rVV10 misplaces the f levels of uranium, so the transitions from or to them are unreliable."]}, "run_times": {"this_property": ["HSE06 single point with band energies, 2 runs (20 atoms, 12 k-points, bands at 7 k-points, spin-polarised): 9.5 to 10 min each on 32 vCPUs (Intel Xeon).", "PBEsol+U single point, 2 runs (20 atoms, 4 k-points, spin-polarised): 54 to 85 s each on 4 vCPUs (Intel Xeon).", "PBEsol+U search for the lowest filling of the orbitals (20 atoms, 4 k-points, spin-polarised, light settings): 4.3 min on 4 vCPUs (Intel Xeon).", "r²SCAN+rVV10 single point with independent-particle optics, 2 runs (20 atoms, 80 k-points, spin-polarised): 2.6 min (1 k-point for the optics, 80 empty bands) and 43 min (156 empty bands, k·p interpolation between the k-points) on 16 vCPUs (Intel Xeon).", "Together these used 23 vCPU-hours."]}}